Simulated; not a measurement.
{"formula": "ScMgNi4", "space_group": "F-43m", "property": "Bader charges", "method": {"name": "r²SCAN, with Bader's analysis of the density", "program": "our DFT code", "known_error": "In our tests on over 100 crystals, our DFT code's and VASP's mean charges of an element differed by 0.01 e in the median, and by about 0.3 e at most, in perchlorates, where our DFT code's match a calculation with all the electrons."}, "notes": ["A Bader charge is not an oxidation state: in a salt it's usually smaller, and in an alloy it also counts how the atoms share the space.", "Our own script averages the atoms' charges, and gives any maximum of the density on a bond between two like atoms of a non-metal or metalloid to those atoms.", "Electrons between the atoms, as in an electride, count as an atom's unless the density has a maximum there."], "values": {"mean_charges_e": {"Sc": 1.52, "Mg": 1.56, "Ni": -0.77}, "mean_basin_volumes_Å3": {"Sc": 10.7, "Mg": 5.7, "Ni": 15.5}}, "structure": {"cell": {"a": 6.789}, "sites": [["Sc", "4a", 0, 0, 0], ["Mg", "4c", 0.25, 0.25, 0.25], ["Ni", "16e", 0.6243, 0.6243, 0.6243]], "relaxed_in": "r²SCAN", "starting_structure": "a calculated one from the Alexandria database"}, "ground_state": {"method": "r²SCAN", "program": "our DFT code", "energy_above_hull_meV_per_atom": 0, "magnetic_order": "none"}, "run_times": {"this_property": ["Our DFT code, r²SCAN single point with Bader charges (6 atoms, 10×10×10 k-mesh): 13 s on 4 vCPUs (AMD EPYC)."]}}